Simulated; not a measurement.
{"formula": "Zn3P2S8", "space_group": "P-4n2", "property": "point defect", "of": {"defect": "F on S's site", "site": ["S", "8i", 0.0312, 0.237, 0.3749]}, "method": {"name": "HSE06 supercell at one k-point, with the atoms held where r²SCAN left them after a search in PBEsol, and corrected for its size", "program": "VASP 6.6.1, with our DFT code for the band gap and the permittivities, and pydefect 0.10.1 for the correction"}, "notes": ["Only the nearest neighbours are listed, so longer bonds may be left out.", "The remaining notes are on the crystal's structure and ground state.", "The gap in r²SCAN is typically 20 to 30% too narrow, by our tests."], "caution": "Some of these results are doubtful; see the notes after them.", "structure": {"cell": {"a": 7.833, "c": 9.096}, "sites": [["Zn", "2a", 0, 0, 0], ["Zn", "4h", 0, 0.5, 0.0154], ["P", "4f", 0.2423, 0.2577, 0.25], ["S", "8i", 0.0235, 0.7485, 0.8622], ["S", "8i", 0.0312, 0.237, 0.3749]], "relaxed_in": "r²SCAN", "starting_structure": "a measured one from the Crystallography Open Database"}, "values": {"host_band_gap_eV": 3.46, "stable_charges": [1, -1], "transition_levels": [{"charges": "+1/-1", "above_valence_band_eV": 2.0, "below_conduction_band_eV": 1.46}]}, "ground_state": {"method": "r²SCAN", "program": "our DFT code", "energy_above_hull_meV_per_atom": 0, "magnetic_order": "none"}, "notes_on_the_results": {"notes": ["Charges from +1 to −1 were calculated, in a supercell of 52 atoms whose images lie 11.1 Å apart. There, at one mean-value k-point, away from Γ, VASP relaxed 13 defect structures with PBEsol, and then, with r²SCAN, the best at each charge that the defect held. A relaxation stops, often at its first step in the second functional, once it is predicted to gain under 4 meV more in the first or 8 meV in the second, and that gain is counted. One that runs out of steps may have up to 50 meV left. The size correction (after Kumagai and Oba) uses a static permittivity of 8.0 to 9.2 by axis. Of two sites it is on the one that is lowest at a charge of +1, by 0.19 eV in PBEsol. Its other charges were started only there, and on another site its levels may differ.", "VASP then ran HSE06 on three of the defect's structures and on the perfect cell, with the atoms held. Those are the states that were stable in r²SCAN or might become so, and the hybrid hasn't tested any other charge. The valence-band top is the perfect cell's highest level, moved by r²SCAN's step from its k-point to the true top, and the gap of 3.5 eV is HSE06's by our DFT code.", "As the Fermi level rises through the gap, the defect's charge goes from +1 to −1. (+1/−1) lies 2.00 eV above the valence-band top and 1.46 eV below the conduction-band bottom. It takes more than one electron at once (negative U), and there the charge 0 lies 0.51 eV higher.", "Counting from the valence-band top, the study from r²SCAN's energies, in the same gap, has (+1/−1) at 1.89 eV.", "At a charge of +1, it has 1 P at 1.59 Å, where S had 1 P at 2.01 Å and 1 Zn at 2.30 Å (of which 1 Zn is now 3.14 Å away), and lies 0.6 Å off the site, and one Zn atom has moved 0.7 Å away from the defect's site. At a charge of −1, it has 1 Zn at 1.85 Å, where S had 1 P at 2.01 Å and 1 Zn at 2.30 Å (of which 1 P is now 2.70 Å away), and lies 1.2 Å off the site.", "HSE06 often makes so wide a gap too narrow, by a few tenths of an eV or, in the widest, by over 2 eV, so levels may lie further from one edge or both than is given, and one just inside the true gap may be missed."], "on_the_method": {"known_error": "Twenty donors' levels were 0.13 eV from measured ones on average, but the eight deeper than 0.1 eV were 0.3 off and the worst 1.2."}}, "run_times": {"this_property": ["Our DFT code, r²SCAN single point (26 atoms, 3×3×3 k-mesh): 17 s on 4 vCPUs (AMD EPYC).", "Our DFT code, HSE06 single point with band energies (26 atoms, 3×3×3 k-mesh, bands at 1 k-point): 2.6 min on 16 vCPUs (AMD EPYC).", "Our DFT code, r²SCAN single point with band energies (26 atoms, 32 k-points, bands at 4 k-points): 17 s on 4 vCPUs (AMD EPYC).", "Our DFT code, r²SCAN DFPT Γ-point phonons, permittivity and Born charges with their ground state (26 atoms, 36 k-points, further k-points of its own for the field's response): 1.7 min on 16 vCPUs (AMD EPYC).", "pydefect, finite-size charge corrections, 14 runs: 2 to 3 s each on 4 vCPUs, summing to 32 s.", "Its runs, timed or not, include those on the perfect crystal, and the semilocal search for the defect's structures."]}}